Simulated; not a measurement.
{"formula": "PdPt5", "space_group": "P4/mmm", "property": "electric field gradients and quadrupole couplings", "method": {"name": "r²SCAN", "program": "dft", "known_error": "In our tests on 74 crystals, none a known magnet or with a U, 83 quadrupole couplings lay typically 10% from the measured ones, but small ones can be far off, and in four salts with nearly degenerate d orbitals Fe's Mössbauer splittings were mostly 1.6 to 3 times too large."}, "notes": ["Spin–orbit coupling is left out, which can move the gradients at and beside Pt. In our tests it moved some heavy elements' by next to nothing, and Bi's in Bi₂Se₃ by over half.", "The gradients are those of the magnetic state, whose order, uneven filling of the orbitals or slight distortion can give a site a gradient or an asymmetry that the structure's symmetry forbids."], "caution": "Some of these results are doubtful; see the notes after them.", "values": {"sites": null}, "structure": {"cell": {"a": 2.782, "c": 11.804}, "sites": [["Pd", "1a", 0, 0, 0], ["Pt", "1d", 0.5, 0.5, 0.5], ["Pt", "2g", 0, 0, 0.3329], ["Pt", "2h", 0.5, 0.5, 0.1658]], "relaxed_in": "r²SCAN", "starting_structure": "a calculated one from the Alexandria database"}, "ground_state": {"method": "r²SCAN", "program": "dft", "energy_above_hull_meV_per_atom": 13, "magnetic_order": "ferromagnetic", "kind_of_order_is_decided_in_this_method": false}, "notes_on_the_results": {"notes": ["The gradients are for atoms at rest. Vzz is the tensor's principal value of largest size, in 10²¹ V/m², and η its asymmetry. A site's number counts its element's sites in the structure's order. None is given as a value, since a gradient at Pt didn't settle.", "At Pt1, Vzz = +0.41 along c and η = 0. A coarser mesh of k-points changes it by 7%.", "The gradient at Pt2 didn't settle, since its Vzz of about +0.19 changes by 0.10 on a coarser mesh of k-points.", "The gradient at Pt3 didn't settle, since its Vzz of about −0.22 changes by 0.20 on a coarser mesh of k-points.", "By Löwdin's projections, Pt1's d orbitals hold 8.93 electrons, and dxy + dx²−y² − (dxz + dyz)/2 − dz² is +0.01, with z along the axis of Vzz. These counts move charge from anions to cations, so they compare only between sites with like neighbours, and to about 0.03 electron. A positive imbalance makes Vzz more positive, but uneven p orbitals, which aren't counted, often outweigh it.", "Vzz at other sites: Pd +1.80.", "At another element's site that isn't called unsure, a coarser mesh of k-points may change the gradient by up to a quarter, or by 0.04 × 10²¹ V/m² where it is small.", "The remaining notes are on the crystal's structure and ground state.", "The magnetic order is undecided, since the lowest states are too close to rank with confidence. DFT often gives a metal weak moments that the real one lacks, so this one's may not be real.", "Spin–orbit coupling takes the ground state's largest spin moment from 0.29 to 0.16 μB."]}, "run_times": {"this_property": ["r²SCAN single point with electric field gradients, 2 runs (6 atoms, spin-polarised, 800 eV cutoff): 54 s (2,048 k-points) and 69 s (4,410 k-points) on 16 vCPUs (AMD EPYC).", "r²SCAN single point (6 atoms, 972 k-points, spin-polarised): 86 s on 4 vCPUs (AMD EPYC).", "Together these used 39 vCPU-minutes."]}}